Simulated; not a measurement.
{"formula": "BaPd6Ge4", "space_group": "P-6m2", "property": "optical response and colour of a metal", "method": {"name": "r²SCAN", "program": "dft", "known_error": "In our tests on 21 metals, its reflectance near 633 nm missed the measured one by 4 percentage points in the median, but by 19 to 28 in copper, TiN and AuAl₂, and in an earlier test by 38 in VN."}, "notes": ["The spectrum is that of independent particles, without local fields or spin–orbit coupling. The free electrons' damping isn't calculated, but taken as 0.1 eV. The transitions between bands are smeared by 0.1 eV, and their lifetimes, which would smooth peaks and dips, are left out.", "A reflectance is a flat surface's at normal incidence, and the colour is that of its mirror reflection in daylight. They and ε are means over polarisations. The film is free-standing and has that mean ε, and the sunlight is AM1.5G. The sphere is far smaller than the wavelength, and a value for a range is a mean over photon energy.", "The lowest plasmon is taken as the first energy at which ε₁ rises through zero with an ε₂ under 2, or under 5 if that zero is sharp. The strongest peak of energy loss can lie far higher. Over 8 eV ε₁ often grazes zero, so the plasmon can be many eV wide, and another zero could have counted. Its energy hasn't been tested against measurement."], "values": {"unscreened_plasma_energy_of_free_electrons_eV": 3.63, "least_unscreened_plasma_energy_over_polarisations_eV": 2.95, "polarisation_of_plasmon_and_onset": "along c", "lowest_plasmon_eV": 13.08, "interband_onset_eV": null, "reflectance_percent": {"450 nm": 47, "550 nm": 47, "633 nm": 48, "650 nm": 49}, "permittivity_at_633_nm": {"ε1": -0.81, "ε2": 14}, "interband_ε2": {"0.5 eV": 64, "0.75 eV": 56, "1 eV": 47, "1.25 eV": 29, "1.5 eV": 17, "2 eV": 14, "3 eV": 12, "5 eV": 7.4}, "plasmonic_quality_−ε1/ε2_at_633_nm": 0.06, "colour_CIELAB": {"L*": 74, "a*": 3, "b*": 0, "C*": 3}, "sunlight_absorbed_by_an_opaque_piece_percent": 41, "daylight_through_a_10_nm_film_percent": 32, "width_of_hyperbolic_range_eV": 0.0, "absorption_of_a_small_sphere_in_water_um2_per_um3": {"400 to 700 nm": 19, "700 to 1350 nm": 6.2}, "mean_interband_ε2_from_800_to_2500_nm": 42}, "structure": {"cell": {"a": 7.288, "c": 4.138}, "sites": [["Ba", "1a", 0, 0, 0], ["Pd", "3j", 0.535, 0.465, 0], ["Pd", "3k", 0.2044, 0.7956, 0.5], ["Ge", "1c", "1/3", "2/3", 0], ["Ge", "3k", 0.7979, 0.2021, 0.5]], "relaxed_in": "r²SCAN", "starting_structure": "a calculated one from the Alexandria database"}, "ground_state": {"method": "r²SCAN", "program": "dft", "energy_above_hull_meV_per_atom": 33, "magnetic_order": "none"}, "notes_on_the_results": {"notes": ["The free electrons' plasma energy is 3.63 eV (3.0 across c and 4.7 along c). The plasmon is given for light polarised along c, where the crystal conducts best. That polarisation's ε₁ first rises through zero at 1.92 eV, but with an ε₂ of 11 that is too damped to count as a plasmon. The lowest zero that is sharp, or has little loss, is the plasmon at 13.08 eV.", "For light polarised along c, the ε₂ of the transitions between bands is already over 1 at 0.3 eV, the lowest energy that is looked at, so no onset is given. A clear window, in which it stays under 1 just above the plasmon, is looked for only where the plasmon lies under 5 eV.", "At 633 nm, by axis, ε is −1.5 + 15i across c and 0.57 + 11i along c. Depending on the polarisation, it reflects 51% across c and 43% along c, a contrast of 8 points.", "The absorption of a small sphere of it in water has no strong, clear peak between 0.5 and 5 eV, but rises to 58 μm² per μm³ by 5 eV. The sphere's plasmon needs ε₁ near −3.5 and a small ε₂.", "From 4.95 eV to 6.30 eV, ε₁ is negative for one polarisation and positive for another, and that is the widest of several such stretches. But to count as hyperbolic it has to be larger in size than ε₂ in both, and no such range is 0.05 eV wide. Within that stretch it comes nearest at 6.08 eV, where ε is 0.27 + 5.8i across c and −1.2 + 5.3i along c."]}, "run_times": {"this_property": ["r²SCAN single point with independent-particle optics (11 atoms, 396 k-points, 181 bands, k·p interpolation between the k-points): 2.1 min on 4 vCPUs (AMD EPYC)."]}}